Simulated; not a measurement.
{"formula": "Ca3Si4", "space_group": "Immm", "property": "electric field gradients and quadrupole couplings", "method": {"name": "r²SCAN", "program": "dft", "known_error": "In our tests on 74 crystals, 83 quadrupole couplings of various elements lay typically 10% from the measured ones, and within 25% four times in five, though small ones can be far off."}, "notes": ["The gradients are for atoms at rest. Vzz is the tensor's principal value of largest size. A coupling is the size of eQVzz/h, for the isotope's tabulated quadrupole moment Q (Stone, IAEA, INDC(NDS)-0833, 2021). A site's number counts its element's sites in the structure's order."], "caution": "Some of these results are doubtful; see the notes after them.", "values": {"sites": {"Ca1": {"Vzz_1e21_V_per_m2": -0.83, "asymmetry": 0.08, "Vzz_axis": "along a", "isotope": "43Ca", "quadrupole_coupling_size_MHz": 0.816, "highest_NQR_line_MHz": 0.175}, "Ca2": {"Vzz_1e21_V_per_m2": -0.6, "asymmetry": 0.09, "Vzz_axis": "along a", "isotope": "43Ca", "quadrupole_coupling_size_MHz": 0.588, "highest_NQR_line_MHz": 0.126}, "Si1": {"Vzz_1e21_V_per_m2": -2.59, "asymmetry": 0.27}, "Si2": {"Vzz_1e21_V_per_m2": -2.78, "asymmetry": 0.42}}}, "structure": {"cell": {"a": 3.89, "b": 4.502, "c": 17.836}, "sites": [["Ca", "2a", 0, 0, 0], ["Ca", "4j", 0.5, 0, 0.1839], ["Si", "4i", 0, 0, 0.4334], ["Si", "4j", 0.5, 0, 0.3569]], "relaxed_in": "r²SCAN", "starting_structure": "a guess, made by putting other elements into a known structure and scaling its cell"}, "ground_state": {"method": "r²SCAN", "program": "dft", "energy_above_hull_meV_per_atom": 26, "magnetic_order": "none"}, "notes_on_the_results": {"notes": ["At Si1 and Si2, a coarser mesh of k-points may change the gradient by up to a quarter, or by 0.04 × 10²¹ V/m² where it is small.", "The remaining notes are on the crystal's structure and ground state.", "The crystal lies 26 meV per atom above another structure of this formula, one from the Materials Project in space group P6_3/m."]}, "run_times": {"this_property": ["r²SCAN single point with electric field gradients, 2 runs (7 atoms): 7 s (1,296 k-points) and 8 s (3,087 k-points) on 16 vCPUs (AMD EPYC)."]}}